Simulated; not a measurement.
{"formula": "TiCrP", "space_group": "P-62m", "property": "phonon spectrum", "method": {"name": "harmonic phonons by finite displacements in r²SCAN", "program": "The DFT code for the forces and phonopy 4.13 for the interpolation, with our own scripts for the force constants and sums", "known_error": "In our tests on crystals that r²SCAN makes magnetic metals, the highest optical frequency at Γ, without any longitudinal shift, was typically 4% from the measured one and at worst 19% (12 crystals), but it gave a stable ferromagnet (hcp Co) a large imaginary mode in two programs."}, "notes": ["The force constants are from frozen waves at 6 distinct wavevectors, on a superlattice that is at least 12 Å across.", "The electrons are smeared by 0.15 eV, which weakens any anomaly that comes from the Fermi surface.", "The sums over the modes are given whether or not the crystal survives to each temperature, and leave out anharmonicity, thermal expansion, the electrons' part and the spins' part.", "The k-points can move a metal's low modes far: in our tests a denser mesh raised one by half in one metal, and made a large imaginary one real in another.", "The spectrum is that of this magnetic state, and weak moments that the real metal lacks could hide an instability.", "An instability that the Fermi surface causes between the calculated wavevectors could be missed, as could a weak one to a uniform strain.", "The Debye temperature is that of a Debye spectrum with the same mean frequency, and can lie far from the usual one, which rests on the sound waves.", "The dispersion's lines are in the reciprocal axes of the conventional cell, and run from Γ up to the wave that doubles the primitive cell. A point with * is interpolated, which is least sure for the lowest branches, and can make a real mode imaginary.", "The remaining notes are on the crystal's structure and ground state.", "r²SCAN puts the magnetic metals Cr, Fe and Co too low in energy beside many of their compounds, so one that has been made can seem unstable, most of all where that element is among its competing phases."], "caution": "The crystal's structure or ground state is in some doubt; see the notes after the results.", "structure": {"cell": {"a": 6.378, "c": 3.235}, "sites": [["Ti", "3f", 0.4048, 0, 0], ["Cr", "3g", 0.7466, 0, 0.5], ["P", "1a", 0, 0, 0], ["P", "2d", "1/3", "2/3", 0.5]], "relaxed_in": "r²SCAN", "starting_structure": "a measured one from the Crystallography Open Database"}, "values": {"has_imaginary_modes": false, "highest_frequency_cm-1": 499, "optical_frequencies_at_gamma_cm-1": [181, 181, 185, 234, 243, 243, 248, 253, 253, 261, 269, 269, 271, 271, 331, 352, 380, 394, 394, 400, 400, 436, 436, 453], "frequencies_at_zone_boundary_cm-1": {"M": [129, 129, 138, 154, 170, 198, 205, 215, 237, 243, 246, 248, 251, 261, 262, 277, 291, 336, 356, 373, 381, 383, 400, 408, 427, 439, 458], "L": [160, 160, 173, 192, 212, 224, 226, 232, 235, 237, 245, 255, 262, 273, 276, 285, 296, 322, 375, 383, 388, 398, 403, 407, 408, 411, 498], "A": [170, 170, 170, 214, 214, 221, 221, 231, 241, 243, 243, 250, 250, 252, 268, 289, 324, 324, 376, 376, 398, 407, 408, 408, 414, 414, 492]}, "dispersion_cm-1": {"(ζ, 0, 0)": {"ζ = 0": [0, 0, 0, 181, 181, 185, 234, 243, 243, 248, 253, 253, 261, 269, 269, 271, 271, 331, 352, 380, 394, 394, 400, 400, 436, 436, 453], "ζ = 1/4*": [70, 78, 116, 169, 175, 184, 224, 232, 237, 238, 252, 254, 259, 262, 266, 270, 290, 342, 347, 378, 385, 390, 400, 402, 432, 438, 456], "ζ = 1/2": [129, 129, 138, 154, 170, 198, 205, 215, 237, 243, 246, 248, 251, 261, 262, 277, 291, 336, 356, 373, 381, 383, 400, 408, 427, 439, 458]}, "(ζ, ζ, 0)": {"ζ = 0": [0, 0, 0, 181, 181, 185, 234, 243, 243, 248, 253, 253, 261, 269, 269, 271, 271, 331, 352, 380, 394, 394, 400, 400, 436, 436, 453], "ζ = 1/3*": [141, 141, 143, 149, 175, 175, 214, 214, 228, 245, 253, 253, 254, 259, 259, 284, 284, 325, 365, 365, 382, 382, 398, 413, 432, 432, 459], "ζ = 1/2": [129, 129, 138, 154, 170, 198, 205, 215, 237, 243, 246, 248, 251, 261, 262, 277, 291, 336, 356, 373, 381, 383, 400, 408, 427, 439, 458]}, "(0, 0, ζ)": {"ζ = 0": [0, 0, 0, 181, 181, 185, 234, 243, 243, 248, 253, 253, 261, 269, 269, 271, 271, 331, 352, 380, 394, 394, 400, 400, 436, 436, 453], "ζ = 1/4": [125, 125, 164, 199, 199, 210, 213, 221, 221, 243, 243, 252, 262, 262, 265, 305, 305, 310, 377, 388, 388, 392, 403, 403, 430, 430, 476], "ζ = 1/2": [170, 170, 170, 214, 214, 221, 221, 231, 241, 243, 243, 250, 250, 252, 268, 289, 324, 324, 376, 376, 398, 407, 408, 408, 414, 414, 492]}}, "density_of_states": {"bin_width_cm-1": 25, "percent_of_modes": [0, 0, 0, 1, 1, 2, 7, 8, 7, 15, 14, 5, 5, 2, 4, 13, 9, 4, 2, 2]}, "mean_frequency_cm-1": 288, "mean_frequency_by_element_cm-1": {"Ti": 238, "Cr": 271, "P": 356}, "debye_temperature_of_the_mean_frequency_K": 553, "widest_gap_cm-1": 14, "branch_groups": [{"branches": 26, "range_cm-1": [0, 439], "kinetic_energy_percent": {"Ti": 35, "Cr": 33, "P": 32}}, {"branches": 1, "range_cm-1": [453, 499], "kinetic_energy_percent": {"P": 66, "Cr": 33}}], "zero_point_energy_meV_per_atom": 53.6, "vibrational_free_energy_meV_per_atom": {"50 K": 54, "100 K": 53, "200 K": 44, "298 K": 28, "600 K": -63, "1000 K": -241}, "vibrational_entropy_J_per_K_mol_atoms": {"50 K": 0.5, "100 K": 3.5, "200 K": 12.5, "298 K": 20.3, "600 K": 36.2, "1000 K": 48.6}, "isochoric_heat_capacity_J_per_K_mol_atoms": {"50 K": 1.6, "100 K": 8.2, "200 K": 17.5, "298 K": 21.1, "600 K": 23.9, "1000 K": 24.6}, "isochoric_specific_heat_at_298_K_J_per_g_K": 0.483, "mean_on_site_force_constant_N_per_m": {"Ti": 173, "Cr": 246, "P": 247}, "rms_displacement_along_one_axis_at_298_K_Å": {"Ti": 0.062, "Cr": 0.055, "P": 0.058}, "rms_displacement_along_one_axis_at_0_K_Å": {"Ti": 0.04, "Cr": 0.037, "P": 0.042}, "rms_displacement_by_axis_at_298_K_Å": {"Ti": {"c": 0.059, "perpendicular to c": 0.063}, "Cr": {"c": 0.062, "perpendicular to c": 0.052}, "P": {"c": 0.057, "perpendicular to c": 0.059}}}, "ground_state": {"method": "r²SCAN", "program": "dft", "energy_above_hull_meV_per_atom": 5, "magnetic_order": "ferromagnetic"}, "notes_on_the_results": {"notes": ["The zone's boundary is listed only where a wave doubles the cell. The softest mode there has 58% of its kinetic energy on Ti, 24% on P and 18% on Cr, and moves the atoms mostly perpendicular to c. Ti moves furthest.", "The forces are those of its calculated ferromagnetic order at 0 K.", "The remaining notes are on the crystal's structure and ground state.", "The crystal lies 5 meV per atom above another structure of this formula, one built by analogy with a form of TiVP, in space group Pnma.", "DFT often gives a metal weak moments that the real one lacks, so this one's may not be real."]}, "run_times": {"this_property": ["r²SCAN single point (9 atoms, 768 k-points, spin-polarised): 43 s on 4 vCPUs (AMD EPYC).", "r²SCAN single point, 39 runs (spin-polarised): from 49 s (9 atoms, 768 k-points) to 7.6 min (36 atoms, 192 k-points) on 16 vCPUs, summing to 1.9 h.", "phonopy, phonon spectrum and thermal properties from given force constants (9 atoms): 2 s on 4 vCPUs (AMD EPYC).", "phonopy, phonon density of states from given force constants (9 atoms): 2 s on 4 vCPUs (AMD EPYC).", "phonopy, phonon dispersion from given force constants (9 atoms): 2 s on 4 vCPUs (AMD EPYC).", "Together these used 30 vCPU-hours."]}}